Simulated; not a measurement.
{"formula": "SrSnS2", "space_group": "P2_1/c", "property": "large polarons", "method": {"name": "r²SCAN+rVV10, by Fröhlich's model and Feynman's solution of it, from the band masses, the Born charges and the vibrations at Γ, with the response to a field in r²SCAN", "program": "dft", "known_error": "In our tests on six simple semiconductors and halides, the electrons' coupling lay within 20% of the value that follows from measurements in five (listed by Devreese, arXiv:cond-mat/0004497) and was half of it in CuCl (whose measured phonon we took from memory), and holes, edges of d or f bands and compounds of Pb, Bi or Po weren't tested."}, "notes": ["Spin–orbit coupling is left out. Where an edge is made of the levels of Sn, other than s levels, it can change that carrier's mass severalfold, and the other values change with the mass.", "Masses are in electron masses, at the polar phonons' energy from each band edge, and α is the Fröhlich coupling. The model leaves out short-range forces, which can trap a carrier whatever its α.", "Here k is in the reciprocal vectors of the cell that is given.", "The remaining notes are on the crystal's structure and ground state.", "The gap in r²SCAN+rVV10 is typically 20 to 30% too narrow, by our tests."], "values": {"electron_frohlich_coupling": 1.26, "electron_polaron_binding_meV": 40, "electron_polaron_mass_m_e": 0.54, "hole_frohlich_coupling": 0.927, "hole_polaron_binding_meV": 28, "hole_polaron_mass_m_e": 0.37, "mean_longitudinal_polar_phonon_meV": 30}, "structure": {"cell": {"a": 5.94, "b": 11.751, "c": 5.986, "beta": 95.4}, "sites": [["Sr", "4e", 0.0451, 0.1226, 0.2617], ["Sn", "4e", 0.4688, 0.6265, 0.7041], ["S", "4e", 0.097, 0.1236, 0.7663], ["S", "4e", 0.4479, 0.6543, 0.1357]], "relaxed_in": "r²SCAN+rVV10", "starting_structure": "a calculated one from the Open Quantum Materials Database"}, "ground_state": {"method": "r²SCAN+rVV10", "program": "dft", "energy_above_hull_meV_per_atom": 0, "magnetic_order": "none"}, "notes_on_the_results": {"notes": ["ε∞ is 7.52 and ε₀ is 17.6, and 1/ε∞ − 1/ε₀, as a mean over directions, is 0.0763. The longitudinal polar modes that screen most lie between 13 and 37 meV.", "Electrons, at the zone-boundary point k = (0.5, 0, 0): the conductivity mass is 0.37, and α uses ⟨√m⟩² = 0.60. Summed over the polar modes, α is 1.26, and with a mean phonon of 31 meV the length √(ħ/2mω) is 14.3 Å. The polaron is bound by 39.7 meV, and its mass is 0.54. With the band's anisotropy, the coupling adds to the polaron's mass, to first order, as α = 1.96 would in a round band. By direction and band, the masses run from about 0.15 to 3.0 or more, so one mass stands for them only roughly.", "Holes, at a point near k = (0.49, 0, −0.35): the conductivity mass is 0.32, and α uses ⟨√m⟩² = 0.31. Summed over the polar modes, α is 0.93, and with a mean phonon of 30 meV the length √(ħ/2mω) is 20.2 Å. The polaron is bound by 28.3 meV, and its mass is 0.37.", "Each band within 0.12 eV of an edge is calculated out to 0.4 Å⁻¹ from it, and interpolated smoothly between the calculated directions. The conductivity mass is from the carriers' mean squared speed in those bands, by Boltzmann's weights. Their kT is set to two fifths of the phonons' energy, so that a parabolic band's current would be carried at that energy.", "For the coupling and the range of masses, a band is taken as a parabola in each direction, which understates α and the polaron's mass where it flattens further out. Where it doesn't reach the phonons' energy, the parabola is fitted where it comes nearest to that, and is rough. In the coupling, a split-off band counts by its Boltzmann factor at 300 K, or is left out if it's over 0.04 eV away and flat in some direction. A polaron's mass is the conductivity mass times the factor that Feynman's whole solution gives for the ellipsoid that best fits its band."]}, "run_times": {"this_property": ["r²SCAN+rVV10 finite-difference Γ-point phonons with their ground state (16 atoms, 48 k-points): 5.1 min on 16 vCPUs (Intel Xeon).", "r²SCAN DFPT permittivity and Born charges with their ground state (16 atoms, 48 k-points, 256-point k-mesh for the density and further k-points of its own for the field's response): 3.2 min on 16 vCPUs (AMD EPYC).", "r²SCAN+rVV10 single point with band energies, 2 runs (16 atoms, 24 k-points): 12 s (bands at 105 k-points) and 24 s (bands at 197 k-points) on 16 vCPUs.", "r²SCAN+rVV10 single point with band energies (16 atoms, 24 k-points, bands at 1 k-point): 20 s on 4 vCPUs (Intel Xeon).", "Together these used 2.4 vCPU-hours."]}}